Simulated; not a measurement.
{"formula": "BaAu12Al6", "space_group": "R-3m", "property": "Bader charges", "method": {"name": "r²SCAN, with Bader's analysis of the density", "program": "our DFT code", "known_error": "In our tests on over 100 crystals, our DFT code's and VASP's mean charges of an element differed by 0.01 e in the median, and by about 0.3 e at most, in perchlorates, where our DFT code's match a calculation with all the electrons."}, "notes": ["Sites are numbered by element in the order of the structure's list, and are given only where an element's atoms differ by 0.05 e or more.", "A Bader charge is not an oxidation state: in a salt it's usually smaller, and in an alloy it also counts how the atoms share the space.", "Our own script averages the atoms' charges, and gives any maximum of the density on a bond between two like atoms of a non-metal or metalloid to those atoms.", "Electrons between the atoms, as in an electride, count as an atom's unless the density has a maximum there.", "The values leave out spin–orbit coupling."], "structure": {"cell": {"a": 11.791, "c": 8.988}, "sites": [["Ba", "3a", 0, 0, 0], ["Au", "18g", 0.3812, 0, 0.5], ["Au", "18h", 0.0868, 0.9132, 0.3099], ["Al", "18h", 0.1379, 0.8621, 0.587]], "relaxed_in": "r²SCAN", "starting_structure": "a calculated one from the Alexandria database"}, "values": {"mean_charges_e": {"Ba": 1.38, "Au": -1.06, "Al": 1.89}, "charges_of_unlike_sites_e": {"Au1": -1.18, "Au2": -0.93}, "mean_basin_volumes_Å3": {"Ba": 25.8, "Au": 24.4, "Al": 7.0}}, "ground_state": {"method": "r²SCAN", "program": "our DFT code", "energy_above_hull_meV_per_atom": 79, "magnetic_order": "none"}, "run_times": {"this_property": ["Our DFT code, r²SCAN single point with Bader charges (19 atoms, 7×7×7 k-mesh): 28 s on 16 vCPUs (Intel Xeon)."]}}